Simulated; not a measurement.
{"formula": "Ni3(AsO4)2", "space_group": "P-1", "property": "magnetic ordering temperature, exchange couplings and magnons", "method": {"name": "r²SCAN+U (U = 2.4 eV on Ni) fit to collinear orders' energies, with a classical Monte Carlo", "program": "The DFT code and UppASD 6.0.2", "known_error": "On oxides and fluorides with a U it was mostly too low, and came within a quarter of the measured ordering temperature for 7 of 9 in our first test but only 1 of 11 in a second, where it gave 0.1 to 2 times the measured one, and it was far too high for a ferromagnetic iodide."}, "notes": ["These values belong to the calculated collinear order, which may well not be the real one, and another order would have others.", "The couplings are from the energies of collinear orders, with the relaxed crystal held. 51 runs were made, in cells of up to 26 atoms. The k-meshes have 32 to 75 points.", "The model leaves out anisotropy, which can hold a collinear order against a small gain.", "The Curie–Weiss temperature is much rougher than an ordering temperature, and can have the wrong sign where couplings compete.", "A coupling's neighbours are the number of such pairs that an atom of its first site has, on average.", "With the same couplings, quantum spins S would have mean-field and Curie–Weiss temperatures (S + 1)/S times as large as these classical ones.", "With a U the couplings and magnons may still be too strong. Classical spins order too low, which can hide that in the temperature.", "An element's sites are numbered as they come in the structure.", "The remaining notes are on the crystal's structure and ground state.", "In our tests on oxides of divalent Mn or Ni, the gap in r²SCAN with a U was mostly too narrow, by up to 1.8 eV.", "r²SCAN+U can choose the wrong magnetic order, or give one to a crystal that really has none."], "structure": {"cell": {"a": 5.037, "b": 5.186, "c": 6.509, "alpha": 60.9, "beta": 78.53, "gamma": 70.4}, "sites": [["Ni", "1a", 0, 0, 0], ["Ni", "2i", 0.2532, 0.1656, 0.3653], ["As", "2i", 0.3664, 0.375, 0.7745], ["O", "2i", 0.1731, 0.7247, 0.5902], ["O", "2i", 0.2011, 0.2281, 0.0426], ["O", "2i", 0.3185, 0.5993, 0.196], ["O", "2i", 0.3403, 0.1168, 0.6861]], "relaxed_in": "r²SCAN+U (U = 2.4 eV on Ni)", "starting_structure": "a calculated one from the Open Quantum Materials Database"}, "values": {"neel_temperature_K": null, "mean_field_temperature_K": null, "curie_weiss_temperature_K": -52, "model_keeps_the_order": false, "magnon_bandwidth_meV": null, "mean_spins_with_what_they_induce_μB": {"Ni1": 2.0, "Ni2": 2.0}, "chief_couplings": [{"pair": "Ni2–Ni2", "distance_Å": 2.85, "neighbours": 1, "spins": "opposed", "J_meV": 0.89}, {"pair": "Ni2–Ni2", "distance_Å": 3.28, "neighbours": 1, "spins": "opposed", "J_meV": -2.24}, {"pair": "Ni2–Ni2", "distance_Å": 4.45, "neighbours": 1, "spins": "opposed", "J_meV": 0.02}, {"pair": "Ni2–Ni2", "distance_Å": 4.9, "neighbours": 1, "spins": "parallel", "J_meV": 0.08}, {"pair": "Ni2–Ni2", "distance_Å": 5.04, "neighbours": 2, "spins": "parallel", "J_meV": 0.12}, {"pair": "Ni2–Ni2", "distance_Å": 5.19, "neighbours": 2, "spins": "parallel", "J_meV": 0.15}, {"pair": "Ni2–Ni2", "distance_Å": 5.67, "neighbours": 1, "spins": "parallel", "J_meV": -2.24}, {"pair": "Ni2–Ni2", "distance_Å": 5.89, "neighbours": 1, "spins": "opposed", "J_meV": -2.49}, {"pair": "Ni2–Ni2", "distance_Å": 5.89, "neighbours": 2, "spins": "parallel", "J_meV": 0.07}, {"pair": "Ni2–Ni2", "distance_Å": 6.04, "neighbours": 2, "spins": "opposed", "J_meV": -0.72}, {"pair": "Ni2–Ni2", "distance_Å": 6.51, "neighbours": 2, "spins": "opposed", "J_meV": -0.83}, {"pair": "Ni2–Ni2", "distance_Å": 7.4, "neighbours": 2, "spins": "opposed", "J_meV": -0.01}, {"pair": "Ni1–Ni2", "distance_Å": 3.46, "neighbours": 2, "spins": "opposed", "J_meV": -0.3}, {"pair": "Ni1–Ni2", "distance_Å": 3.67, "neighbours": 2, "spins": "opposed", "J_meV": -2.94}, {"pair": "Ni1–Ni2", "distance_Å": 3.82, "neighbours": 2, "spins": "parallel", "J_meV": -0.07}, {"pair": "Ni1–Ni2", "distance_Å": 4.1, "neighbours": 2, "spins": "opposed", "J_meV": -1.39}, {"pair": "Ni1–Ni2", "distance_Å": 5.7, "neighbours": 2, "spins": "parallel", "J_meV": -0.19}, {"pair": "Ni1–Ni2", "distance_Å": 5.83, "neighbours": 2, "spins": "parallel", "J_meV": 0.15}, {"pair": "Ni1–Ni2", "distance_Å": 5.86, "neighbours": 2, "spins": "parallel", "J_meV": 0.1}, {"pair": "Ni1–Ni2", "distance_Å": 5.99, "neighbours": 2, "spins": "opposed", "J_meV": -0.97}, {"pair": "Ni1–Ni1", "distance_Å": 5.04, "neighbours": 2, "spins": "parallel", "J_meV": -0.1}, {"pair": "Ni1–Ni1", "distance_Å": 5.19, "neighbours": 2, "spins": "parallel", "J_meV": -0.1}, {"pair": "Ni1–Ni1", "distance_Å": 6.04, "neighbours": 2, "spins": "opposed", "J_meV": -0.1}, {"pair": "Ni1–Ni1", "distance_Å": 6.51, "neighbours": 2, "spins": "opposed", "J_meV": -0.02}]}, "ground_state": {"method": "r²SCAN+U", "program": "dft", "energy_above_hull_meV_per_atom": 59, "magnetic_order": "antiferromagnetic"}, "notes_on_the_results": {"notes": ["They are fitted to E = −Σ J e·e over pairs of unit vectors, so a positive J favours parallel spins. There are 28 couplings, out to 7.4 Å, which take in those of longer bonds. Of the couplings, 4 are too small to tell from none, and taken as none. The fit has no separate term for 6 bonds within that reach, the shortest at 5.95 Å, so their couplings are either missing or taken in by others. The fit misses the energies by 0.01 meV per spin, where those energies span 12 meV per spin.", "All of one atom's couplings add up to: Ni1 +11.0, Ni2 +11.0 meV. In such a sum each counts as positive where it favours this order. In the model, parallel spins lie 12 meV per spin above this order, with the structure held.", "Cooled in UppASD, the model ends in a spiral or canted state, 0.07 meV per spin below this order. That gain is 1.2% of the cooled state's energy. In that state the Ni1–Ni2 pairs at 4.10 Å that are opposed in this order have a mean cosine of −0.62, and the Ni2–Ni2 pairs at 5.67 Å that are parallel in this order have a mean cosine of +0.04.", "In a classical Monte Carlo (UppASD) the cooled state orders at 28 K, against 43 K in mean field. Since that state isn't the collinear order that was calculated, neither of its temperatures is given as a value.", "The remaining notes are on the crystal's structure and ground state.", "The crystal lies 59 meV per atom above another structure of this formula, a measured one (COD 9007685) in space group Cmce."]}, "run_times": {"this_property": ["r²SCAN+U single point, 48 runs (26 atoms, spin-polarised): from 6 s (32 k-points) to 38 s (36 k-points) on 16 vCPUs, summing to 11 min.", "r²SCAN+U single point, 3 runs (13 atoms, 75 k-points, spin-polarised): 16 to 52 s each on 4 vCPUs, summing to 1.7 min.", "UppASD, classical Heisenberg Monte Carlo temperature scan with the model's ground state (6 spins and 76 couplings per cell, supercells of some thousands of spins): 83 s on 16 vCPUs (AMD EPYC).", "Together these used 3.5 vCPU-hours."]}}